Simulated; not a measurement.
{"formula": "Fr2NaAmBr6", "space_group": "Fm-3m", "property": "refractive index and optical absorption", "method": {"name": "r²SCAN+rVV10 by independent particles, moved to HSE06's gap, without excitons, local fields, phonons or spin–orbit coupling", "program": "dft", "known_error": "We have no test on magnets, and in our tests on 54 other crystals with direct gaps over 1.2 eV, it missed the refractive index measured below the gap by 3% on average."}, "notes": ["Spin–orbit coupling, which is left out, splits a partly filled f shell, and may change the gap and this spectrum markedly.", "The onsets share the error of HSE06's gap. We have no test on such magnets, and in our tests on four magnetic dioxides of actinides HSE06 missed the measured gap by 0.3 eV on average.", "The remaining notes are on the crystal's structure and ground state.", "Nearly all the compounds of Am and Fr from which the hull is built are copies of like elements' compounds, so a missing competing phase is likelier than usual.", "A partly filled 5f shell has several states in r²SCAN, and a calculation can end in one that is up to 0.1 eV per atom above the lowest, with another gap and another ranking of the magnetic orders. In our tests against measurement, r²SCAN bound trivalent americium too weakly, by about 0.8 eV for each Am atom, and tetravalent by 0.4. So it can make americium divalent where it really isn't.", "The ground state's moments on americium are the spins alone, without the orbital moments that spin–orbit coupling brings. In trivalent americium, the usual kind, the orbital moment cancels the spin, so americium may really have no moment.", "r²SCAN puts the filled 5f levels of americium too high and the empty ones too low, so the real gap may be much wider than r²SCAN's, as it was by 1.5 to 2 eV in our tests of three dioxides.", "With spin–orbit coupling a gap in r²SCAN+rVV10 is usually too narrow, so it needn't be nearer the real one than the gap without.", "r²SCAN+rVV10 can choose the wrong magnetic order, or give one to a crystal that really has none."], "caution": "Some of these results are doubtful; see the notes after them.", "structure": {"cell": {"a": 11.372}, "sites": [["Fr", "8c", 0.25, 0.25, 0.25], ["Na", "4a", 0, 0, 0], ["Am", "4b", 0.5, 0.5, 0.5], ["Br", "24e", 0.2505, 0, 0]], "relaxed_in": "r²SCAN+rVV10", "starting_structure": "a guess, made by putting other elements into another crystal's structure, with its cell estimated from like compounds, by learned potentials and a fit to DFT's volumes"}, "values": {"refractive_index_at_long_wavelengths": 1.74, "electronic_permittivity": 3.02, "refractive_index_at_589_nm": 1.78, "abbe_number": null, "onset_of_direct_absorption_at_1_per_μm_eV": 2.65, "onset_above_band_gap_eV": 0.13, "onset_of_direct_absorption_at_10_per_μm_eV": 6.2, "direct_absorption_at_589_nm_per_μm": 0, "efficiency_of_an_ideal_solar_cell_0.5_μm_thick_by_direct_absorption_percent": 5.4}, "ground_state": {"method": "r²SCAN+rVV10", "program": "dft", "energy_above_hull_meV_per_atom": 0, "magnetic_order": "ferromagnetic", "kind_of_order_is_decided_in_this_method": false}, "notes_on_the_results": {"notes": ["Every transition is moved up by 2.08 eV, which makes the least direct gap 2.61 eV, as in HSE06. The band gap in HSE06 is 2.52 eV, and without phonons nothing is absorbed between the two.", "The transition across r²SCAN+rVV10's least direct gap, at L, is forbidden or nearly so: its Kane energy 2|p|²/m is under 0.01 eV. No transition at that point up to 3.0 eV higher has a mean Kane energy of 1 eV.", "The polarisations' onsets lie close together: their spread, from where one reaches 1 per μm to where all do, is 0.03 eV.", "Up to 10 eV, the mean ε₂, smoothed by 0.1 eV, has 5 peaks, of which the lowest in energy and the most prominent are 0.47 at 2.8 eV, 1.3 at 7.1 eV, 3.4 at 8.6 eV and 3.7 at 9.7 eV.", "The mean index rises by 0.0655 from 656 to 486 nm, for an Abbe number of 11.9, which doesn't count, since the crystal absorbs at or near those wavelengths.", "Sunlight (AM1.5G) offers 6.0 mA/cm² above the band gap of 2.52 eV, of which a film 500 nm thick on a mirror, with no reflection at its front, absorbs 2.7 by direct transitions. With only the radiative loss of a perfect absorber with that gap, a film's efficiency would be 5.4%. That is as uncertain as the absorption near the edge.", "The shift exceeds the gap that it corrects, so the strength of the absorption near the edge is uncertain. Where that absorption is strong, the index is uncertain too, even at long wavelengths. In a magnet one shift for all transitions is crude, and those within an ion's own shell, which colour many such crystals, are missing. Its magnetic order, with its orbitals, has less symmetry than the given structure, and so adds to any difference between polarisations. Domains, or warmth, would average that part out. With Am, spin–orbit coupling could lower the edge by anything from almost nothing to about 1.2 eV, and no value from this spectrum is corrected for that. If p, d or f levels of Am form a band edge, spin–orbit coupling mixes them, which can brighten a weak or forbidden transition, though not one that parity forbids. r²SCAN+rVV10 misplaces the f levels of Am, so the transitions from or to them are unreliable.", "The order of its spins splits polarisations that the given structure makes alike, so the spread of the onsets is unsure, and the birefringence may owe something to that order.", "The remaining notes are on the crystal's structure and ground state.", "The magnetic order is undecided, since the lowest states are too close to rank with confidence. The spins lie 8.0 Å or more apart and hardly couple, so they would be paramagnetic at all but the lowest temperatures.", "A distortion to a lower symmetry strains the crystal by up to 1.0% and shifts atoms by up to 0.02 Å, which is averaged out in the structure that is given."]}, "run_times": {"this_property": ["HSE06 single point with band energies, 2 runs (10 atoms, 3×3×3 k-mesh, bands at 3 k-points, spin-polarised): 2.8 to 2.9 min each on 32 vCPUs (Intel Xeon).", "PBEsol+U single point, 2 runs (10 atoms, 2×2×2 k-mesh, spin-polarised): 11 to 13 s each on 4 vCPUs (Intel Xeon).", "PBEsol+U search for the lowest filling of the orbitals (10 atoms, 2×2×2 k-mesh, spin-polarised, light settings): 42 s on 4 vCPUs (Intel Xeon).", "r²SCAN+rVV10 single point with independent-particle optics, 2 runs (10 atoms, 5×5×5 k-mesh, spin-polarised): 52 s (1 k-point for the optics, 30 empty bands) and 2.9 min (75 empty bands, k·p interpolation between the k-points) on 16 vCPUs (Intel Xeon).", "Together these used 4.1 vCPU-hours."]}}